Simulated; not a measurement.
{"formula": "B4C", "space_group": "R-3m", "property": "surface energy and band edges", "of": {"face": "(0 0 0 1)", "termination": "half a plane of C, with 3 B at 0.64 Å beneath it as cut"}, "method": {"name": "r²SCAN on a slab, with HSE06 for the band edges that are marked so", "program": "dft", "known_error": "In our tests on ten faces, ionisation energies were on average 0.4 eV off in HSE06 and 0.8 in r²SCAN, and up to 1.1 and 1.7 too low (MgO), and seven faces' affinities 0.3 and 0.4 eV off on average, and up to 0.9 and 1.2; the surface energy is untested."}, "notes": ["The band edges given are the crystal's own.", "Broken B–B and C–C bonds may be left dangling, and a face that rebonds can have a far lower energy and other band edges.", "The surface stress is rough: in our test on one face of a metal, it went from 0.8 to 1.9 N/m with the mesh and the thickness.", "The cut leaves half of one plane on each side, and a face that ends in a whole plane can have very different values.", "The cut breaks 10.9 B–B (1.71 Å) and 3.6 C–C (1.33 Å) bonds per nm², for the two new faces together.", "The slab is bare and stoichiometric. A learned potential (PET-OMat) chose its cut and starting positions, from which r²SCAN relaxed it, with its middle held. A reconstruction may have been missed.", "The remaining notes are on the crystal's structure and ground state.", "A real form can lie above another if it is made at high pressure or temperature. DFT can also misrank two forms, as r²SCAN puts rutile above anatase, and hcp Co above bcc.", "The gap in r²SCAN is typically 20 to 30% too narrow, by our tests."], "caution": "Some of these results are doubtful; see the notes after them.", "structure": {"cell": {"a": 5.632, "c": 12.076}, "sites": [["B", "18h", 0.1079, 0.8921, 0.3861], ["B", "18h", 0.166, 0.834, 0.1404], ["C", "3a", 0, 0, 0], ["C", "6c", 0, 0, 0.1098]], "relaxed_in": "r²SCAN", "starting_structure": "a calculated one from the Alexandria database", "slab": {"atoms": 150, "thickness_A": 20.1, "surface_cell": {"a": 5.63, "b": 9.76, "gamma": 90.0}}}, "values": {"surface_energy_J_per_m2": 3.01, "ionisation_energy_eV": 6.21, "electron_affinity_eV": 4.43, "ionisation_energy_hse06_eV": 6.68, "electron_affinity_hse06_eV": 4.15, "work_function_eV": 4.81, "gap_at_face_eV": 0.0, "tensile_surface_stress_averaged_over_directions_N_per_m": 0.4, "outer_atoms_move_out_from_slab_middle_A": {"C": -0.33}}, "ground_state": {"method": "r²SCAN", "program": "dft", "energy_above_hull_meV_per_atom": 78, "magnetic_order": "none"}, "notes_on_the_results": {"notes": ["Relaxing moves C atoms by up to 1.3 Å, so the values are of a face that has rearranged, and may no longer end as it was cut.", "The face has states of its own at the Fermi level. Moments or a larger reconstruction could open a gap and lower the energy.", "HSE06 was run on a mesh that is coarse for a slab with no gap, so its band edges are less sure.", "Another cut of this face gives 3.58 J/m².", "The remaining notes are on the crystal's structure and ground state.", "The crystal lies 78 meV per atom above another structure of this formula, one from the Materials Project in space group Cm."]}, "run_times": {"this_property": ["The learned potential PET-OMat, first guess at the structure, which DFT may not use (15 atoms): 11 s on 4 vCPUs (AMD EPYC).", "The learned potential PET-OMat, screening and relaxations of candidate slabs, 4 runs (at most 128 atoms): from 2.5 min (1 face) to 11 min (12 faces) on 16 vCPUs, summing to 22 min.", "r²SCAN relaxation in a fixed cell, 11 runs (cell with vacuum): from 14 s (45 atoms, 12 k-points, 7 steps) to 5.8 min (150 atoms, 28 k-points, 7 steps) on 16 vCPUs (Intel Xeon), summing to 13 min.", "r²SCAN single point, 19 runs: from 6 s (45 atoms, 16 k-points, cell with vacuum) to 8.9 min (150 atoms, 66 k-points, cell with vacuum) on 16 vCPUs (Intel Xeon), summing to 30 min.", "r²SCAN single point, 4 runs: from 6 s (15 atoms, 96 k-points) to 27 s (45 atoms, 9 k-points, cell with vacuum) on 4 vCPUs (Intel Xeon), summing to 60 s.", "r²SCAN single point with band energies (75 atoms, 16 k-points, bands at 28 k-points, cell with vacuum): 34 s on 16 vCPUs (Intel Xeon).", "r²SCAN single point with band energies, 2 runs (15 atoms, bands at 1 k-point): 6 s (4×4×4 k-mesh) and 9 s (80 k-points) on 4 vCPUs (Intel Xeon).", "HSE06 single point with band energies (15 atoms, 80 k-points, bands at 5 k-points): 10 s on 16 vCPUs (AMD EPYC).", "HSE06 single point, 4 runs (cell with vacuum): from 50 s (45 atoms, 9 k-points) to 4.3 min (90 atoms, 12 k-points) on 16 vCPUs (Intel Xeon), summing to 9.8 min.", "Together these used 21 vCPU-hours.", "These runs were for 5 cuts of its faces together."]}}